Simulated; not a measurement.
{"formula": "Ce2Pd2Pb", "space_group": "P4/mbm", "property": "magnetic ground state among collinear orders", "method": {"name": "r²SCAN", "program": "dft", "known_error": "On compounds of Ce, Yb and the actinides in our tests, it told rightly whether a magnet has a net moment or is an antiferromagnet in 29 of 41, and gave moments to 30 of 43 that have no magnetic order. Its competing phases and elements may have used any of our builds. Put on one zero, their energies agreed within 0.13 meV per atom in nine of ten, but about one magnetic run in fifty ended in another state."}, "notes": ["The moments are spins alone, and a site's is that within a sphere whose radius is about 0.4 of its atom's shortest bond.", "r²SCAN leaves the 4f electron of trivalent Ce at the Fermi level, which can make an insulator a metal. A partly filled 4f shell has several states in r²SCAN, and a calculation can end in one that is up to 0.1 eV per atom above the lowest.", "r²SCAN can give a metal moments that are too large, or that the real one lacks, and can choose the wrong order.", "The moment on Ce is the spin alone, without the orbital moment, which opposes the spin and is usually larger."], "caution": "Some of these results are doubtful; see the notes after them.", "values": {"magnetic_order": "antiferromagnetic", "kind_of_order_is_decided_in_this_method": true, "net_moment_μB_per_formula_unit": 0.0, "site_moments_μB": {"Ce": [0.94, -0.94]}, "list_of_orders": [{"order": "the ground state's order (spins opposed in half of the Ce–Ce pairs at 3.86 Å, half at 4.02 Å and half at 5.84 Å)", "energy_meV_per_magnetic_atom": -16.5}, {"order": "spins opposed in none of the Ce–Ce pairs at 3.86 Å, all at 4.02 Å and all at 5.84 Å", "energy_meV_per_magnetic_atom": -3.7}, {"order": "spins opposed in all of the Ce–Ce pairs at 3.86 Å, none at 4.02 Å and none at 5.84 Å", "energy_meV_per_magnetic_atom": -1.2}, {"order": "spins opposed in none of the Ce–Ce pairs at 3.86 Å, all at 4.02 Å and none at 5.84 Å", "energy_meV_per_magnetic_atom": -1.0}, {"order": "parallel spins", "energy_meV_per_magnetic_atom": 0}]}, "structure": {"cell": {"a": 7.956, "c": 3.85}, "sites": [["Ce", "4g", 0.1788, 0.6788, 0], ["Pd", "4h", 0.3759, 0.8759, 0.5], ["Pb", "2b", 0, 0, 0.5]], "relaxed_in": "r²SCAN", "starting_structure": "a measured one from the Crystallography Open Database"}, "measured": ["The measured magnetic order is antiferromagnetic, at low temperature (quoted by Rayaprol and Pöttgen, arXiv:cond-mat/0509703, 2005).", "A real order can be non-collinear, or repeat over a longer distance than any of the few arrangements that are calculated."], "ground_state": {"method": "r²SCAN", "program": "dft", "energy_above_hull_meV_per_atom": 0}, "notes_on_the_results": {"notes": ["By their coarse meshes of k-points, the list's energies can be several meV off.", "Spins are opposed in half of the Ce–Ce pairs at 3.85 Å and in half at 4.02 Å. The spins form (111) layers 0.9 to 1.1 Å apart, two up and two down.", "This is the lowest state found from 13 collinear starts. The list's distances and energies, per Ce, are from rougher runs with fewer k-points, on the structure relaxed from parallel spins. With the two compared states relaxed and with the full k-points, this state lies 15.2 meV per Ce below parallel spins. The list leaves out further states, from +1.2 up.", "A further run with spin–orbit coupling didn't finish."]}}